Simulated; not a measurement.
{"formula": "Ba8V7O22", "space_group": "C2/m", "property": "infrared spectrum", "method": {"name": "r²SCAN+U (U = 1 eV on V), from the harmonic vibrations at Γ and the Born charges, with those charges from Berry phases, and with the electronic permittivity in PBEsol+U (U = 2.4 eV on V)", "program": "dft", "known_error": "In our tests of r²SCAN on 200 measured infrared and Raman lines of 41 crystals, half of the frequencies were within 1.6% and nine in ten within 7%, soft ones worst, but no intensity was compared with a measurement; none of those tests was on a magnet."}, "notes": ["By symmetry, the optical modes are 33Ag + 21Bg, seen in Raman spectra alone; and 21Au + 33Bu, seen in infrared spectra alone.", "The magnetic order has less symmetry than the atoms, and the modes are averaged over its domains, so any splitting that it causes is left out.", "The lines are at their harmonic, transverse frequencies. Stability away from Γ wasn't calculated. Intensities are areas, averaged over directions and for a mole of the formula as it's written. A relative one has the largest as 100, and is null where symmetry forbids the line. Brackets give the direction of the field that is absorbed. Only the main shares of the kinetic energy are given. A line with no motion named may still stretch bonds.", "The remaining notes are on the crystal's structure and ground state.", "In our tests on oxides, the gap in r²SCAN with a U missed measured ones by 0.5 eV on average, and was about as often too wide as too narrow.", "r²SCAN+U can choose the wrong magnetic order, or give one to a crystal that really has none.", "With a U, an order of the d orbitals can distort a crystal far more than it really does."], "caution": "Some of these results are doubtful; see the notes after them.", "structure": {"cell": {"a": 10.033, "b": 5.775, "c": 19.442, "beta": 100.34}, "sites": [["Ba", "4i", 0.1198, 0, 0.3157], ["Ba", "4i", 0.1808, 0, 0.5435], ["Ba", "4i", 0.3171, 0, 0.9526], ["Ba", "4i", 0.3911, 0, 0.1674], ["V", "2a", 0, 0, 0], ["V", "4i", 0.046, 0, 0.1339], ["V", "4i", 0.2549, 0, 0.7679], ["V", "4i", 0.4626, 0, 0.3963], ["O", "4i", 0.0991, 0, 0.7997], ["O", "4i", 0.1714, 0, 0.0615], ["O", "4i", 0.2559, 0, 0.68], ["O", "4i", 0.3174, 0, 0.4317], ["O", "4i", 0.4114, 0, 0.3083], ["O", "8j", 0.0532, 0.2258, 0.934], ["O", "8j", 0.0545, 0.2561, 0.4241], ["O", "8j", 0.1495, 0.2509, 0.1921]], "relaxed_in": "r²SCAN+U (U = 1 eV on V)", "starting_structure": "a measured one from the Crystallography Open Database"}, "values": {"infrared_active_lines": 54, "strongest_line_cm-1": 668, "its_intensity_km_per_mol": 3546, "total_intensity_km_per_mol": 32897, "highest_polar_longitudinal_frequency_cm-1": 911, "lines": [{"frequency_cm-1": 32, "symmetry": "Bg", "relative_intensity": null, "raman_active": true, "kinetic_energy": "Ba 72%, O 27%"}, {"frequency_cm-1": 37, "symmetry": "Au (∥ b)", "relative_intensity": 5, "raman_active": false, "kinetic_energy": "Ba 70%, O 28%"}, {"frequency_cm-1": 44, "symmetry": "Bu (⊥ b)", "relative_intensity": 0, "raman_active": false, "kinetic_energy": "Ba 76%"}, {"frequency_cm-1": 45, "symmetry": "Au (∥ b)", "relative_intensity": 2, "raman_active": false, "kinetic_energy": "Ba 66%, O 20%"}, {"frequency_cm-1": 45, "symmetry": "Ag", "relative_intensity": null, "raman_active": true, "kinetic_energy": "Ba 61%, V 19%, O 19%"}, {"frequency_cm-1": 50, "symmetry": "Bg", "relative_intensity": null, "raman_active": true, "kinetic_energy": "O 42%, V 29%, Ba 29%"}, {"frequency_cm-1": 70, "symmetry": "Bu (⊥ b)", "relative_intensity": 0, "raman_active": false, "kinetic_energy": "Ba 85%"}, {"frequency_cm-1": 77, "symmetry": "Ag", "relative_intensity": null, "raman_active": true, "kinetic_energy": "Ba 75%"}, {"frequency_cm-1": 82, "symmetry": "Bu (⊥ b)", "relative_intensity": 0, "raman_active": false, "kinetic_energy": "Ba 88%"}, {"frequency_cm-1": 83, "symmetry": "Au (∥ b)", "relative_intensity": 7, "raman_active": false, "kinetic_energy": "Ba 70%, V 15%"}, {"frequency_cm-1": 85, "symmetry": "Bg", "relative_intensity": null, "raman_active": true, "kinetic_energy": "Ba 51%, O 31%, V 18%"}, {"frequency_cm-1": 89, "symmetry": "Bu (⊥ b)", "relative_intensity": 6, "raman_active": false, "kinetic_energy": "Ba 78%"}, {"frequency_cm-1": 92, "symmetry": "Ag", "relative_intensity": null, "raman_active": true, "kinetic_energy": "Ba 96%"}, {"frequency_cm-1": 94, "symmetry": "Ag", "relative_intensity": null, "raman_active": true, "kinetic_energy": "Ba 59%, O 30%"}, {"frequency_cm-1": 96, "symmetry": "Ag", "relative_intensity": null, "raman_active": true, "kinetic_energy": "Ba 58%, O 30%"}, {"frequency_cm-1": 99, "symmetry": "Bg", "relative_intensity": null, "raman_active": true, "kinetic_energy": "O 92%"}, {"frequency_cm-1": 105, "symmetry": "Ag", "relative_intensity": null, "raman_active": true, "kinetic_energy": "Ba 95%"}, {"frequency_cm-1": 109, "symmetry": "Au (∥ b)", "relative_intensity": 11, "raman_active": false, "kinetic_energy": "Ba 51%, O 40%"}, {"frequency_cm-1": 109, "symmetry": "Ag", "relative_intensity": null, "raman_active": true, "kinetic_energy": "Ba 93%"}, {"frequency_cm-1": 110, "symmetry": "Bg", "relative_intensity": null, "raman_active": true, "kinetic_energy": "O 53%, Ba 46%"}, {"frequency_cm-1": 110, "symmetry": "Bu (⊥ b)", "relative_intensity": 8, "raman_active": false, "kinetic_energy": "Ba 65%, O 27%"}, {"frequency_cm-1": 112, "symmetry": "Bg", "relative_intensity": null, "raman_active": true, "kinetic_energy": "O 59%, Ba 41%"}, {"frequency_cm-1": 113, "symmetry": "Ag", "relative_intensity": null, "raman_active": true, "kinetic_energy": "Ba 84%"}, {"frequency_cm-1": 113, "symmetry": "Bg", "relative_intensity": null, "raman_active": true, "kinetic_energy": "Ba 86%"}, {"frequency_cm-1": 118, "symmetry": "Bu (⊥ b)", "relative_intensity": 12, "raman_active": false, "kinetic_energy": "Ba 50%, O 36%"}, {"frequency_cm-1": 121, "symmetry": "Au (∥ b)", "relative_intensity": 0, "raman_active": false, "kinetic_energy": "O 95%"}, {"frequency_cm-1": 121, "symmetry": "Ag", "relative_intensity": null, "raman_active": true, "kinetic_energy": "Ba 83%"}, {"frequency_cm-1": 127, "symmetry": "Bu (⊥ b)", "relative_intensity": 2, "raman_active": false, "kinetic_energy": "Ba 73%, V 16%"}, {"frequency_cm-1": 136, "symmetry": "Bg", "relative_intensity": null, "raman_active": true, "kinetic_energy": "Ba 51%, O 27%, V 22%"}, {"frequency_cm-1": 137, "symmetry": "Ag", "relative_intensity": null, "raman_active": true, "kinetic_energy": "Ba 52%, O 29%, V 19%"}, {"frequency_cm-1": 137, "symmetry": "Bu (⊥ b)", "relative_intensity": 9, "raman_active": false, "kinetic_energy": "Ba 47%, O 30%, V 23%"}, {"frequency_cm-1": 138, "symmetry": "Au (∥ b)", "relative_intensity": 5, "raman_active": false, "kinetic_energy": "Ba 43%, O 33%, V 24%"}, {"frequency_cm-1": 142, "symmetry": "Au (∥ b)", "relative_intensity": 0, "raman_active": false, "kinetic_energy": "O 94%"}, {"frequency_cm-1": 143, "symmetry": "Bu (⊥ b)", "relative_intensity": 9, "raman_active": false, "kinetic_energy": "Ba 51%, O 26%, V 24%"}, {"frequency_cm-1": 151, "symmetry": "Bg", "relative_intensity": null, "raman_active": true, "kinetic_energy": "O 82%"}, {"frequency_cm-1": 151, "symmetry": "Au (∥ b)", "relative_intensity": 3, "raman_active": false, "kinetic_energy": "O 72%, Ba 15%"}, {"frequency_cm-1": 154, "symmetry": "Bu (⊥ b)", "relative_intensity": 2, "raman_active": false, "kinetic_energy": "O 61%, Ba 22%, V 17%"}, {"frequency_cm-1": 158, "symmetry": "Au (∥ b)", "relative_intensity": 11, "raman_active": false, "kinetic_energy": "O 83%"}, {"frequency_cm-1": 162, "symmetry": "Ag", "relative_intensity": null, "raman_active": true, "kinetic_energy": "O 76%"}, {"frequency_cm-1": 165, "symmetry": "Bu (⊥ b)", "relative_intensity": 33, "raman_active": false, "kinetic_energy": "V 42%, O 39%, Ba 18%"}, {"frequency_cm-1": 166, "symmetry": "Bg", "relative_intensity": null, "raman_active": true, "kinetic_energy": "O 87%"}, {"frequency_cm-1": 172, "symmetry": "Bu (⊥ b)", "relative_intensity": 12, "raman_active": false, "kinetic_energy": "O 64%, V 25%"}, {"frequency_cm-1": 173, "symmetry": "Au (∥ b)", "relative_intensity": 2, "raman_active": false, "kinetic_energy": "O 66%, V 24%"}, {"frequency_cm-1": 177, "symmetry": "Bg", "relative_intensity": null, "raman_active": true, "kinetic_energy": "O 98%"}, {"frequency_cm-1": 178, "symmetry": "Ag", "relative_intensity": null, "raman_active": true, "kinetic_energy": "O 53%, V 44%"}, {"frequency_cm-1": 185, "symmetry": "Ag", "relative_intensity": null, "raman_active": true, "kinetic_energy": "O 82%"}, {"frequency_cm-1": 191, "symmetry": "Bu (⊥ b)", "relative_intensity": 1, "raman_active": false, "kinetic_energy": "O 89%"}, {"frequency_cm-1": 199, "symmetry": "Au (∥ b)", "relative_intensity": 0, "raman_active": false, "kinetic_energy": "O 94%"}, {"frequency_cm-1": 202, "symmetry": "Ag", "relative_intensity": null, "raman_active": true, "kinetic_energy": "O 52%, V 37%"}, {"frequency_cm-1": 208, "symmetry": "Ag", "relative_intensity": null, "raman_active": true, "kinetic_energy": "O 50%, V 39%"}, {"frequency_cm-1": 225, "symmetry": "Bg", "relative_intensity": null, "raman_active": true, "kinetic_energy": "O 68%, V 31%"}, {"frequency_cm-1": 228, "symmetry": "Bu (⊥ b)", "relative_intensity": 6, "raman_active": false, "kinetic_energy": "V 62%, O 36%"}, {"frequency_cm-1": 245, "symmetry": "Bg", "relative_intensity": null, "raman_active": true, "kinetic_energy": "O 82%, V 17%"}, {"frequency_cm-1": 253, "symmetry": "Bu (⊥ b)", "relative_intensity": 1, "raman_active": false, "kinetic_energy": "V 82%, O 18%"}, {"frequency_cm-1": 267, "symmetry": "Au (∥ b)", "relative_intensity": 11, "raman_active": false, "kinetic_energy": "V 64%, O 36%"}, {"frequency_cm-1": 298, "symmetry": "Bu (⊥ b)", "relative_intensity": 5, "raman_active": false, "kinetic_energy": "O 86%"}, {"frequency_cm-1": 301, "symmetry": "Ag", "relative_intensity": null, "raman_active": true, "kinetic_energy": "O 86%"}, {"frequency_cm-1": 312, "symmetry": "Ag", "relative_intensity": null, "raman_active": true, "kinetic_energy": "V 76%, O 23%"}, {"frequency_cm-1": 312, "symmetry": "Bg", "relative_intensity": null, "raman_active": true, "kinetic_energy": "O 85%"}, {"frequency_cm-1": 313, "symmetry": "Au (∥ b)", "relative_intensity": 0, "raman_active": false, "kinetic_energy": "O 80%, V 20%"}, {"frequency_cm-1": 325, "symmetry": "Bg", "relative_intensity": null, "raman_active": true, "kinetic_energy": "O 98%"}, {"frequency_cm-1": 332, "symmetry": "Ag", "relative_intensity": null, "raman_active": true, "kinetic_energy": "O 94%"}, {"frequency_cm-1": 335, "symmetry": "Bu (⊥ b)", "relative_intensity": 7, "raman_active": false, "kinetic_energy": "O 64%, V 36%"}, {"frequency_cm-1": 336, "symmetry": "Au (∥ b)", "relative_intensity": 0, "raman_active": false, "kinetic_energy": "O 78%, V 22%"}, {"frequency_cm-1": 337, "symmetry": "Ag", "relative_intensity": null, "raman_active": true, "kinetic_energy": "O 69%, V 31%"}, {"frequency_cm-1": 349, "symmetry": "Bg", "relative_intensity": null, "raman_active": true, "kinetic_energy": "O 67%, V 32%"}, {"frequency_cm-1": 350, "symmetry": "Au (∥ b)", "relative_intensity": 2, "raman_active": false, "kinetic_energy": "O 90%"}, {"frequency_cm-1": 353, "symmetry": "Bu (⊥ b)", "relative_intensity": 0, "raman_active": false, "kinetic_energy": "O 97%"}, {"frequency_cm-1": 355, "symmetry": "Ag", "relative_intensity": null, "raman_active": true, "kinetic_energy": "O 56%, V 43%"}, {"frequency_cm-1": 357, "symmetry": "Bu (⊥ b)", "relative_intensity": 1, "raman_active": false, "kinetic_energy": "O 55%, V 44%"}, {"frequency_cm-1": 362, "symmetry": "Bu (⊥ b)", "relative_intensity": 17, "raman_active": false, "kinetic_energy": "O 63%, V 37%"}, {"frequency_cm-1": 367, "symmetry": "Ag", "relative_intensity": null, "raman_active": true, "kinetic_energy": "O 96%"}, {"frequency_cm-1": 368, "symmetry": "Au (∥ b)", "relative_intensity": 13, "raman_active": false, "kinetic_energy": "O 82%, V 17%"}, {"frequency_cm-1": 374, "symmetry": "Ag", "relative_intensity": null, "raman_active": true, "kinetic_energy": "O 78%, V 21%"}, {"frequency_cm-1": 375, "symmetry": "Au (∥ b)", "relative_intensity": 2, "raman_active": false, "kinetic_energy": "O 79%, V 21%"}, {"frequency_cm-1": 375, "symmetry": "Bg", "relative_intensity": null, "raman_active": true, "kinetic_energy": "O 77%, V 22%"}, {"frequency_cm-1": 378, "symmetry": "Bu (⊥ b)", "relative_intensity": 0, "raman_active": false, "kinetic_energy": "O 69%, V 31%"}, {"frequency_cm-1": 384, "symmetry": "Bu (⊥ b)", "relative_intensity": 9, "raman_active": false, "kinetic_energy": "O 78%, V 21%"}, {"frequency_cm-1": 386, "symmetry": "Ag", "relative_intensity": null, "raman_active": true, "kinetic_energy": "O 80%, V 20%"}, {"frequency_cm-1": 404, "symmetry": "Bu (⊥ b)", "relative_intensity": 12, "raman_active": false, "kinetic_energy": "O 85%"}, {"frequency_cm-1": 407, "symmetry": "Au (∥ b)", "relative_intensity": 4, "raman_active": false, "kinetic_energy": "O 87%"}, {"frequency_cm-1": 408, "symmetry": "Bg", "relative_intensity": null, "raman_active": true, "kinetic_energy": "O 92%"}, {"frequency_cm-1": 418, "symmetry": "Ag", "relative_intensity": null, "raman_active": true, "kinetic_energy": "O 89%"}, {"frequency_cm-1": 428, "symmetry": "Bu (⊥ b)", "relative_intensity": 3, "raman_active": false, "kinetic_energy": "O 91%"}, {"frequency_cm-1": 458, "symmetry": "Bg", "relative_intensity": null, "raman_active": true, "kinetic_energy": "O 85%", "motion": "stretches V–O"}, {"frequency_cm-1": 494, "symmetry": "Bu (⊥ b)", "relative_intensity": 62, "raman_active": false, "kinetic_energy": "O 70%, V 30%", "motion": "stretches V–O"}, {"frequency_cm-1": 497, "symmetry": "Au (∥ b)", "relative_intensity": 63, "raman_active": false, "kinetic_energy": "O 70%, V 30%", "motion": "stretches V–O"}, {"frequency_cm-1": 499, "symmetry": "Ag", "relative_intensity": null, "raman_active": true, "kinetic_energy": "O 93%"}, {"frequency_cm-1": 517, "symmetry": "Ag", "relative_intensity": null, "raman_active": true, "kinetic_energy": "O 91%", "motion": "stretches V–O"}, {"frequency_cm-1": 529, "symmetry": "Bu (⊥ b)", "relative_intensity": 54, "raman_active": false, "kinetic_energy": "O 75%, V 24%", "motion": "stretches V–O"}, {"frequency_cm-1": 595, "symmetry": "Bu (⊥ b)", "relative_intensity": 5, "raman_active": false, "kinetic_energy": "O 85%, V 15%", "motion": "stretches V–O"}, {"frequency_cm-1": 598, "symmetry": "Ag", "relative_intensity": null, "raman_active": true, "kinetic_energy": "O 93%", "motion": "stretches V–O"}, {"frequency_cm-1": 614, "symmetry": "Bu (⊥ b)", "relative_intensity": 19, "raman_active": false, "kinetic_energy": "O 80%, V 19%", "motion": "stretches V–O"}, {"frequency_cm-1": 639, "symmetry": "Ag", "relative_intensity": null, "raman_active": true, "kinetic_energy": "O 96%", "motion": "stretches V–O"}, {"frequency_cm-1": 667, "symmetry": "Bg", "relative_intensity": null, "raman_active": true, "kinetic_energy": "O 75%, V 25%", "motion": "stretches V–O"}, {"frequency_cm-1": 668, "symmetry": "Au (∥ b)", "relative_intensity": 100, "raman_active": false, "kinetic_energy": "O 75%, V 25%", "motion": "stretches V–O"}, {"frequency_cm-1": 696, "symmetry": "Ag", "relative_intensity": null, "raman_active": true, "kinetic_energy": "O 81%, V 19%", "motion": "stretches V–O"}, {"frequency_cm-1": 696, "symmetry": "Bu (⊥ b)", "relative_intensity": 70, "raman_active": false, "kinetic_energy": "O 81%, V 19%", "motion": "stretches V–O"}, {"frequency_cm-1": 786, "symmetry": "Ag", "relative_intensity": null, "raman_active": true, "kinetic_energy": "O 65%, V 35%", "motion": "stretches V–O"}, {"frequency_cm-1": 793, "symmetry": "Bg", "relative_intensity": null, "raman_active": true, "kinetic_energy": "O 63%, V 37%", "motion": "stretches V–O"}, {"frequency_cm-1": 795, "symmetry": "Bu (⊥ b)", "relative_intensity": 71, "raman_active": false, "kinetic_energy": "O 65%, V 35%", "motion": "stretches V–O"}, {"frequency_cm-1": 800, "symmetry": "Au (∥ b)", "relative_intensity": 62, "raman_active": false, "kinetic_energy": "O 63%, V 37%", "motion": "stretches V–O"}, {"frequency_cm-1": 810, "symmetry": "Bu (⊥ b)", "relative_intensity": 88, "raman_active": false, "kinetic_energy": "O 75%, V 25%", "motion": "stretches V–O"}, {"frequency_cm-1": 825, "symmetry": "Ag", "relative_intensity": null, "raman_active": true, "kinetic_energy": "O 70%, V 30%", "motion": "stretches V–O"}, {"frequency_cm-1": 848, "symmetry": "Bu (⊥ b)", "relative_intensity": 56, "raman_active": false, "kinetic_energy": "O 72%, V 28%", "motion": "stretches V–O"}, {"frequency_cm-1": 854, "symmetry": "Ag", "relative_intensity": null, "raman_active": true, "kinetic_energy": "O 99%", "motion": "stretches V–O"}, {"frequency_cm-1": 864, "symmetry": "Bu (⊥ b)", "relative_intensity": 40, "raman_active": false, "kinetic_energy": "O 92%", "motion": "stretches V–O"}, {"frequency_cm-1": 917, "symmetry": "Ag", "relative_intensity": null, "raman_active": true, "kinetic_energy": "O 73%, V 27%", "motion": "stretches V–O"}]}, "ground_state": {"method": "r²SCAN+U", "program": "dft", "energy_above_hull_meV_per_atom": 0, "magnetic_order": "ferromagnetic", "kind_of_order_is_decided_in_this_method": false}, "notes_on_the_results": {"notes": ["HSE06 gave no electronic permittivity. In HSE06 the crystal doesn't keep its magnetic order. So PBEsol stood in for HSE06, with a U of 2.4 eV on V. In our tests PBEsol+U's value was 8 to 34% above HSE06's in seven magnets, and 81% in one with a narrow gap, so it doesn't compare well with another crystal's in HSE06.", "The second strongest line, at 810 cm⁻¹, is 88% as strong as the strongest, so a small error could make them change places.", "The Born charges, as means over directions and each element's atoms, are 2.93 for Ba, 3.41 for V and −2.15 for O.", "The polar mode at 37 cm⁻¹ is so soft that it would need more k-points than we allow.", "The remaining notes are on the crystal's structure and ground state.", "The crystal's relaxation began in space group R-3m with 37 atoms in the primitive cell, and didn't keep that symmetry.", "The lowest calculated mixture of competing phases rests on the fitted energy of V, with which that metal's compounds are usually off by 0.1 eV for each of its atoms, and seldom by over 0.3. Alloys and other metal-rich compounds of V are left out in r²SCAN+U, and one of them might lower the mixture.", "The magnetic order is undecided, since an order that lay near or below parallel spins in rougher runs has no final run on this structure."]}, "run_times": {"this_property": ["r²SCAN+U finite-difference Γ-point phonons with their ground state (37 atoms, 84 k-points, spin-polarised): 5.6 h on 16 vCPUs (AMD EPYC).", "r²SCAN+U single point with Berry-phase polarisation, 112 runs (37 atoms, 98 k-points, spin-polarised): 7.0 to 21 min each on 16 vCPUs, summing to 22 h.", "HSE06 single point (37 atoms, 16 k-points, spin-polarised): 64 min on 16 vCPUs (AMD EPYC).", "PBEsol+U single point, 4 runs (spin-polarised): from 60 s (74 atoms, 8 k-points) to 14 min (74 atoms, 42 k-points) on 16 vCPUs (AMD EPYC), summing to 20 min.", "PBEsol+U search for the lowest filling of the orbitals (74 atoms, 4 k-points, spin-polarised, light settings): 5.2 min on 16 vCPUs (AMD EPYC).", "PBEsol+U single point with band energies, 2 runs (37 atoms, 84 k-points, spin-polarised): 5.4 min (bands at 74 k-points) and 9.4 min (bands at 132 k-points) on 16 vCPUs (AMD EPYC).", "PBEsol+U DFPT permittivity and Born charges with their ground state (37 atoms, 84 k-points, spin-polarised): 73 min on 32 vCPUs (Intel Xeon).", "Together these used 513 vCPU-hours."]}}